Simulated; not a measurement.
{"formula": "Fe7Pd6", "space_group": "Pbam", "property": "magnetic ground state among collinear orders", "method": {"name": "r²SCAN", "program": "dft", "known_error": "On metals of V to Ni other than oxides and halides in our tests, it told rightly whether a magnet has a net moment or is an antiferromagnet in 82 of 96, made strong magnets' net moments 14% too large on average, and gave moments to 13 of 22 that have no magnetic order. Its competing phases and elements may have used any of our builds. Put on one zero, their energies agreed within 0.13 meV per atom in nine of ten, but about one magnetic run in fifty ended in another state."}, "notes": ["The moments are spins alone, and a site's is that within a sphere whose radius is about 0.4 of its atom's shortest bond.", "A label such as Fe1 counts that element's sites, in the structure's order.", "Moments that are too large can reverse the polarisation's sign, as they do in iron.", "r²SCAN puts the magnetic metals Cr, Fe and Co too low in energy beside many of their compounds, so one that has been made can seem unstable, most of all where that element is among its competing phases.", "In our tests r²SCAN made most magnetic metals' net moments too large, a few by over half. A weak moment can be several times too large, and even a large one may not be real."], "caution": "Some of these results are doubtful; see the notes after them.", "values": {"magnetic_order": "ferromagnetic", "kind_of_order_is_decided_in_this_method": true, "net_moment_μB_per_formula_unit": 22.27, "magnetisation_T": 1.48, "site_moments_μB": {"Fe1": 2.89, "Fe2": 2.91, "Fe3": 3.07, "Pd1": 0.31, "Pd2": 0.36, "Pd3": 0.32}, "spin_polarisation_at_fermi_level_percent": -48, "list_of_orders": [{"order": "parallel spins", "energy_meV_per_magnetic_atom": 0}, {"order": "spins opposed in all of the Fe3–Fe3 pairs at 2.40 Å, none of the Fe2–Fe3 pairs at 2.41 Å, none at 2.43 Å and none of the Fe1–Fe2 pairs at 2.44 Å", "energy_meV_per_magnetic_atom": 68}, {"order": "spins opposed in none of the Fe3–Fe3 pairs at 2.40 Å, all of the Fe2–Fe3 pairs at 2.41 Å, none at 2.43 Å and none of the Fe1–Fe2 pairs at 2.44 Å", "energy_meV_per_magnetic_atom": 140}]}, "structure": {"cell": {"a": 7.924, "b": 9.066, "c": 4.894}, "sites": [["Fe", "2a", 0, 0, 0], ["Fe", "4g", 0.0856, 0.2591, 0], ["Fe", "8i", 0.1629, 0.8152, 0.255], ["Pd", "4g", 0.1682, 0.5458, 0], ["Pd", "4h", 0.0467, 0.3675, 0.5], ["Pd", "4h", 0.1514, 0.0825, 0.5]], "relaxed_in": "r²SCAN", "starting_structure": "a calculated one from the Open Quantum Materials Database"}, "ground_state": {"method": "r²SCAN", "program": "dft", "energy_above_hull_meV_per_atom": 63}, "notes_on_the_results": {"notes": ["By their coarse meshes of k-points, the list's energies can be several meV off.", "The polarisation is averaged over about 0.1 eV, and is negative since it favours the minority spin.", "This is the lowest state found from 19 collinear starts. The list's distances and energies, per Fe, are from rougher runs with fewer k-points, on the structure relaxed from parallel spins. With the two compared states relaxed and with the full k-points, the best other state lies 67 meV per Fe higher. The list leaves out further states, from +150 up."]}}